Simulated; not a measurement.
{"material": "amorphous Nb₇₂Ti₁₂Bi₉Zr₇ oxide", "family": "optical oxide films and glasses", "design": {"base": "Nb", "second": "Ti", "second_percent": 12, "third": "Bi", "third_percent": 9, "fourth": "Zr", "fourth_percent": 7}, "nominal_atomic_percent": {"Bi": 2.71, "Nb": 21.72, "O": 69.83, "Ti": 3.62, "Zr": 2.11}, "method": "One cell of this glass, which learned potentials quenched from the melt and DFT then relaxed. One cell's values scatter about the glass's. Springs kept the hot anions from pairing. So fast a quench leaves more disorder than a real glass has, and the composition may really crystallise or unmix. VASP then calculated the cells in r²SCAN+rVV10 at one k-point, without spin. A cell counts as relaxed if no force is over 0.15 eV/Å. A learned potential proposes how the ions follow a strain or a field, and directions in which it slides are pinned. That can leave one cell's modulus a fifth too high. The moduli are Voigt's averages, an upper bound. Neighbours are counted within 1.32 times the cation's usual distance to its three nearest anions, and their means are over the cations. The mean bond length averages each kind of bond's median. The formation energy is from the elements' crystals and molecules, whose runs had their own cutoff and k-meshes, with no correction. The electrons' responses are plain r²SCAN's. The spectrum is of independent electrons on a finer mesh, with the empty bands raised by HSE06's shift. Tauc's line is fitted where α is 30,000 to 200,000 per cm, and no gap is given where it ends well below the cells' lowest transitions. The index is at 633 nm, from ε∞ in a finite field, with that spectrum's dispersion.", "check_against_measurements": {"summary": "Against measurements on dense films and bulk glasses of oxides and oxynitrides, this method's mean error, and its root-mean-square error in a change, were: density 1% low and 5% (45 cases); Young's modulus 18% low and 21% (29 cases); index 1% high and 3% (34 cases); dielectric constant κ 3% low and 37% (76 cases); Tauc gap 13% low and 23% (31 cases, and 1 with no value). Over amorphous materials of all sorts, they were 1% high and 2% for 50 bond lengths, and 1% high and 13% for 53 coordination numbers. No formation energy or thermal conductivity was compared.", "properties": {"density": {"bar": "met", "least_change_taken_as_resolved": "12%"}, "Young's modulus": {"bar": "missed, with an error in a change of 21% (23% among films), against a bar of 11% and 64% for predicting no change", "least_change_taken_as_resolved": "26%"}, "refractive index": {"bar": "missed, with an error in a change of 4.1% among films, against a bar of 3.5% and 19% for predicting no change", "least_change_taken_as_resolved": "7%"}, "dielectric constant κ": {"bar": "missed, with an error in a change of 37% (45% among films), against a bar of 15% and 90% for predicting no change", "least_change_taken_as_resolved": "57%"}, "Tauc gap": {"bar": "missed, with an error in a change of 23%, against a bar of 9% and 39% for predicting no change", "least_change_taken_as_resolved": "26%"}, "mean bond length": {"bar": "missed, with an error in a change of 2.7% among films, against a bar of 2% and 22% for predicting no change", "least_change_taken_as_resolved": "4%"}, "mean coordination number": {"bar": "missed, with an error in a change of 13% (15% among films), against a bar of 10% and 69% for predicting no change", "least_change_taken_as_resolved": "17%"}}}, "atoms_in_the_cell": {"Bi": 2, "Nb": 22, "O": 70, "Ti": 4, "Zr": 2}, "density_g_per_cm3": 4.456, "youngs_modulus_gpa": 60.489, "mean_coordination": 5.367, "mean_bond_length_angstrom": 1.961, "formation_energy_ev_per_atom": -2.869, "static_dielectric_constant": 25.039, "refractive_index": 2.167, "tauc_gap_ev": 4.306, "bulk_modulus_gpa": 48.509, "shear_modulus_gpa": 23.406, "electronic_dielectric_constant": 4.451, "hse06_gap_between_levels_at_gamma_ev": 4.333, "failures": [], "structure_from_the_learned_potential": {"cubic_cell_side_angstrom": 11.375, "positions_angstrom": {"Bi": [[0.78, 0.181, 2.403], [5.727, 8.571, 7.794]], "Nb": [[1.171, 8.088, 1.095], [4.438, 7.775, 10.927], [9.744, 2.974, 8.324], [1.982, 1.478, 5.402], [1.562, 4.706, 8.231], [3.86, 6.42, 3.2], [7.391, 4.479, 6.555], [4.816, 3.063, 7.002], [1.863, 8.135, 8.746], [9.871, 10.5, 11.274], [9.665, 7.08, 8.079], [9.88, 2.11, 4.654], [9.303, 8.508, 2.634], [11.045, 9.208, 5.67], [0.563, 0.068, 8.22], [0.628, 2.326, 10.941], [6.052, 10.504, 10.798], [11.012, 4.122, 2.381], [8.408, 10.714, 8.318], [5.598, 4.73, 0.624], [2.915, 8.939, 5.199], [5.77, 2.222, 10.462]], "O": [[6.479, 2.738, 6.192], [9.375, 3.804, 3.59], [4.751, 3.007, 0.505], [6.925, 5.215, 1.852], [4.353, 9.283, 6.327], [2.363, 0.882, 3.745], [9.3, 6.206, 9.785], [9.378, 3.079, 6.181], [10.843, 0.687, 0.372], [4.751, 7.88, 1.387], [8.162, 10.217, 10.352], [2.177, 6.149, 9.092], [11.273, 1.711, 7.781], [6.108, 8.481, 10.296], [5.33, 7.315, 3.821], [8.415, 6.049, 7.056], [1.738, 9.984, 9.346], [6.394, 10.514, 8.655], [4.529, 0.64, 10.671], [1.209, 9.752, 4.682], [8.09, 3.761, 8.3], [7.309, 4.954, 4.715], [1.701, 8.622, 6.95], [8.85, 7.673, 0.968], [1.895, 1.252, 0.832], [6.232, 10.209, 1.219], [1.236, 5.659, 6.558], [11.061, 9.148, 11.281], [7.837, 10.313, 6.477], [2.626, 7.157, 4.776], [4.967, 5.924, 10.701], [4.188, 5.16, 1.872], [11.114, 2.299, 2.946], [0.63, 5.197, 3.506], [8.579, 0.88, 4.315], [5.668, 4.91, 7.109], [10.543, 7.556, 6.292], [8.613, 1.125, 8.158], [1.429, 3.279, 5.319], [10.916, 4.462, 8.164], [9.565, 4.95, 1.375], [3.52, 4.933, 4.383], [0.686, 3.687, 0.913], [10.651, 10.397, 7.007], [9.735, 9.657, 4.419], [3.921, 8.074, 8.816], [6.775, 3.818, 10.72], [11.206, 8.428, 2.52], [4.188, 9.765, 10.919], [2.327, 7.194, 2.216], [1.489, 3.502, 9.787], [3.7, 9.523, 3.622], [1.483, 0.964, 9.737], [9.096, 6.75, 3.474], [11.32, 1.064, 5.139], [10.3, 10.916, 9.305], [7.002, 0.952, 10.885], [1.872, 0.133, 6.827], [0.144, 6.591, 0.409], [10.281, 2.661, 10.14], [1.88, 9.986, 1.16], [3.795, 1.916, 5.911], [3.11, 3.928, 7.526], [6.112, 10.791, 4.206], [2.421, 7.9, 10.921], [5.175, 2.311, 8.645], [7.58, 8.97, 3.509], [9.236, 10.237, 1.689], [8.746, 8.602, 8.278], [0.061, 7.631, 8.806]], "Ti": [[7.785, 10.564, 4.68], [1.789, 5.067, 4.984], [8.207, 5.237, 3.182], [9.77, 6.351, 0.136]], "Zr": [[5.604, 9.246, 2.936], [2.656, 11.105, 10.961]]}}, "structure_relaxed_by_dft": {"cubic_cell_side_angstrom": 11.381, "positions_angstrom": {"Bi": [[0.753, 0.191, 2.397], [5.775, 8.559, 7.822]], "Nb": [[1.156, 8.107, 1.097], [4.418, 7.769, 10.921], [9.758, 2.982, 8.319], [1.98, 1.467, 5.405], [1.564, 4.726, 8.22], [3.844, 6.448, 3.204], [7.399, 4.462, 6.569], [4.817, 3.062, 7.007], [1.877, 8.143, 8.752], [9.871, 10.508, 11.283], [9.693, 7.062, 8.077], [9.889, 2.11, 4.655], [9.31, 8.518, 2.637], [11.051, 9.246, 5.669], [0.564, 0.058, 8.238], [0.621, 2.332, 10.935], [6.055, 10.512, 10.784], [11.027, 4.138, 2.385], [8.443, 10.705, 8.305], [5.583, 4.719, 0.649], [2.932, 8.947, 5.224], [5.802, 2.233, 10.47]], "O": [[6.495, 2.72, 6.222], [9.414, 3.83, 3.62], [4.762, 2.994, 0.523], [6.923, 5.194, 1.878], [4.381, 9.27, 6.341], [2.352, 0.885, 3.745], [9.315, 6.212, 9.795], [9.384, 3.071, 6.197], [10.844, 0.696, 0.372], [4.725, 7.906, 1.374], [8.174, 10.223, 10.338], [2.214, 6.157, 9.079], [11.294, 1.708, 7.792], [6.102, 8.48, 10.273], [5.358, 7.305, 3.791], [8.452, 6.012, 7.065], [1.744, 9.998, 9.352], [6.406, 10.517, 8.649], [4.558, 0.65, 10.704], [1.213, 9.751, 4.679], [8.084, 3.737, 8.323], [7.323, 4.95, 4.732], [1.707, 8.647, 6.96], [8.837, 7.675, 0.969], [1.887, 1.272, 0.832], [6.255, 10.194, 1.192], [1.224, 5.68, 6.562], [11.063, 9.15, 11.29], [7.838, 10.304, 6.473], [2.646, 7.166, 4.804], [4.957, 5.922, 10.727], [4.173, 5.184, 1.88], [11.11, 2.299, 2.945], [0.644, 5.216, 3.511], [8.584, 0.885, 4.297], [5.667, 4.906, 7.101], [10.558, 7.591, 6.297], [8.645, 1.104, 8.159], [1.392, 3.269, 5.34], [10.904, 4.484, 8.161], [9.565, 4.948, 1.394], [3.51, 4.933, 4.38], [0.673, 3.69, 0.911], [10.62, 10.425, 7.019], [9.729, 9.667, 4.426], [3.918, 8.067, 8.817], [6.779, 3.833, 10.738], [11.216, 8.472, 2.539], [4.188, 9.771, 10.888], [2.312, 7.232, 2.231], [1.456, 3.52, 9.773], [3.708, 9.509, 3.625], [1.505, 0.982, 9.737], [9.102, 6.764, 3.475], [11.315, 1.045, 5.142], [10.338, 10.911, 9.319], [7.036, 0.952, 10.867], [1.856, 0.106, 6.814], [0.132, 6.591, 0.437], [10.275, 2.675, 10.148], [1.875, 10.002, 1.146], [3.779, 1.912, 5.925], [3.103, 3.939, 7.508], [6.106, 10.802, 4.198], [2.403, 7.895, 10.928], [5.156, 2.325, 8.662], [7.585, 8.986, 3.499], [9.249, 10.253, 1.691], [8.765, 8.588, 8.279], [0.074, 7.603, 8.808]], "Ti": [[7.779, 10.58, 4.676], [1.79, 5.046, 4.998], [8.212, 5.239, 3.198], [9.76, 6.351, 0.147]], "Zr": [[5.608, 9.244, 2.921], [2.67, 11.132, 10.97]]}}, "run_times": ["melt and quench on the learned potential PET-MAD-S 1.6 (with VASP's single points, to correct its pressure), 6 runs (96 to 100 atoms): 4,940 to 8,514 s each on 4 vCPUs (AMD EPYC, Intel Xeon).", "r²SCAN+rVV10 relaxation in VASP, 6 runs (96 to 100 atoms): 373 to 3,904 s each on 16 vCPUs (AMD EPYC, Intel Xeon).", "r²SCAN response to a field in VASP, 4 runs (96 to 100 atoms): 2,421 to 4,900 s each on 16 vCPUs (AMD EPYC, Intel Xeon).", "r²SCAN response to a field in VASP (again, by damped steps, as the Born charges had missed their sum rule), 3 runs (96 to 100 atoms): 5,346 to 8,415 s each on 16 vCPUs (AMD EPYC, Intel Xeon).", "r²SCAN+rVV10 force constants in VASP, 4 runs (96 to 100 atoms): 637 to 1,127 s each on 16 vCPUs (AMD EPYC, Intel Xeon).", "r²SCAN+rVV10 elastic constants in VASP, 6 runs (96 to 100 atoms): 1,340 to 1,850 s each on 16 vCPUs (AMD EPYC, Intel Xeon).", "HSE06 levels in VASP, 4 runs (96 to 100 atoms): 147 to 383 s each on 16 vCPUs (AMD EPYC, Intel Xeon).", "r²SCAN optical spectrum in VASP, 4 runs (96 to 100 atoms): 785 to 1,352 s each on 16 vCPUs (AMD EPYC, Intel Xeon)."]}